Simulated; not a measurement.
{"formula": "VRu", "space_group": "Pmma", "property": "orbital make-up of the electronic states", "method": {"name": "r²SCAN, with Löwdin's projections of the states", "program": "our DFT code", "known_error": "In our tests on 61 crystals, our DFT code and VASP agreed within 0.05 eV on a centre and 1 point on a share nine times in ten, but another choice of orbitals often changes a share by 10 to 60% of itself, and typically moves a centre by 0.1 eV, or by 0.3 for an early metal's d and 0.7 for a metal's p."}, "notes": ["Our DFT code projects the states on free atoms' orbitals, made orthogonal by Löwdin's method, and our own script averages over energy, so counts and shares are approximate.", "A shell's centre is the mean energy of the middle 80% of its filled states, over all its element's atoms, and its marks are the means around their 10% and 90% points. Its count includes its share of the bonds, so a formally empty shell has one too.", "Energies are from the Fermi level, and states are counted down to −12 eV, or −17 for V 3d. A shell may have gaps between its marks, so its centre is a mean and needn't be a level. Weight in a distant band can pull a mark far out, and the centre too.", "Densities of states are of both spins, and are converged to about 5%, except beside narrow peaks and in dips. Those at the Fermi level are averaged over about 0.1 eV, so beside a steep edge they take in its tail.", "The rest of the states lies in shells that aren't named, such as most elements' outer s, or in no orbital, as between the atoms. Most metals' empty p shells aren't projected on, so their neighbours' counts and shares take in part of that weight.", "The remaining notes are on the crystal's structure and ground state.", "r²SCAN can give a metal moments that are too large, or that the real one lacks, and can choose the wrong order."], "values": {"filled_shells": {"V 3d": {"electrons_per_atom": 3.8, "centre_eV": -2.51, "lower_mark_eV": -4.7, "upper_mark_eV": -0.5}, "Ru 4d": {"electrons_per_atom": 7.3, "centre_eV": -3.18, "lower_mark_eV": -4.9, "upper_mark_eV": -1.2}}, "states_at_the_fermi_level_per_eV_per_atom": 0.44, "mean_states_per_eV_per_atom_in_ranges_from_the_fermi_level": {"−1.5 to 0 eV": 0.81, "−0.3 to 0 eV": 0.73, "0 to 0.3 eV": 0.44, "0 to 1.5 eV": 1.49}, "shares_at_the_fermi_level_percent": {"V 3d": 58, "Ru 4d": 27, "the rest": 15}, "states_at_the_fermi_level_per_eV_per_atom_of_its_element": {"V 3d": 0.52, "Ru 4d": 0.24}}, "structure": {"cell": {"a": 12.892, "b": 2.906, "c": 4.302}, "sites": [["V", "2e", 0.25, 0, 0.1809], ["V", "4i", 0.0745, 0, 0.6852], ["Ru", "2f", 0.25, 0.5, 0.6779], ["Ru", "4j", 0.0933, 0.5, 0.1823]], "relaxed_in": "r²SCAN", "starting_structure": "a calculated one from the Open Quantum Materials Database"}, "ground_state": {"method": "r²SCAN", "program": "our DFT code", "energy_above_hull_meV_per_atom": 6, "magnetic_order": "antiferromagnetic"}, "notes_on_the_results": {"notes": ["Within 1.5 eV of the Fermi level the density of states, per eV and atom and averaged over about 0.1 eV, is highest (2.24) at +1.25 eV. Within 1.5 eV of the Fermi level it is lowest (0.40) at +0.10 eV."]}, "run_times": {"this_property": ["Our DFT code, r²SCAN single point with density of states (24 atoms, 144 k-points, 920-point k-mesh for the density of states, spin-polarised): 3.9 min on 16 vCPUs (Intel Xeon)."]}}